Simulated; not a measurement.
{"formula": "Sn3PS4F3", "space_group": "R3", "property": "large polarons", "method": {"name": "r²SCAN, by Fröhlich's model and Feynman's solution of it, from the band masses, the Born charges and the vibrations at Γ", "program": "dft", "known_error": "In our tests on six simple semiconductors and halides, the electrons' coupling lay within 20% of the value that follows from measurements in five (listed by Devreese, arXiv:cond-mat/0004497) and was half of it in CuCl (whose measured phonon we took from memory), and holes, edges of d or f bands and compounds of Pb, Bi or Po weren't tested."}, "notes": ["Spin–orbit coupling is left out. Where an edge is made of the levels of Sn, other than s levels, it can change that carrier's mass severalfold, and the other values change with the mass.", "Masses are in electron masses, at the polar phonons' energy from each band edge, and α is the Fröhlich coupling. The model leaves out short-range forces, which can trap a carrier whatever its α.", "Here k is in the reciprocal vectors of the cell that is given.", "The remaining notes are on the crystal's structure and ground state.", "The gap in r²SCAN is typically 20 to 30% too narrow, by our tests."], "caution": "The crystal's structure or ground state is in some doubt; see the notes after the results.", "structure": {"cell": {"a": 12.909, "c": 5.929}, "sites": [["Sn", "9b", 0.092, 0.5293, 0], ["P", "3a", 0, 0, 0.91], ["S", "3a", 0, 0, 0.5659], ["S", "9b", -0.1134, 0.8299, 1.0243], ["F", "9b", 0.099, 0.3897, 0.163]], "relaxed_in": "r²SCAN", "starting_structure": "a calculated one from the Open Quantum Materials Database"}, "values": {"electron_frohlich_coupling": 4.37, "electron_polaron_binding_meV": 132, "electron_polaron_mass_m_e": 4.6, "hole_frohlich_coupling": 4.44, "hole_polaron_binding_meV": 134, "hole_polaron_mass_m_e": 4.7, "mean_longitudinal_polar_phonon_meV": 29}, "ground_state": {"method": "r²SCAN", "program": "dft", "energy_above_hull_meV_per_atom": 49, "magnetic_order": "none"}, "notes_on_the_results": {"notes": ["ε∞ is 4.35 and ε₀ is 13.0, and 1/ε∞ − 1/ε₀, as a mean over directions, is 0.153. The longitudinal polar modes that screen most lie between 11 and 69 meV. One mean stands for them only roughly.", "Electrons, at the zone-boundary point k = (0, 1, 0.5): the conductivity mass is 1.3, and α uses ⟨√m⟩² = 1.5. Summed over the polar modes, α is 4.37, and with a mean phonon of 28 meV the length √(ħ/2mω) is 9.6 Å. The polaron is bound by 132 meV, and its mass is 4.6. By direction and band, the masses run from about 0.74 to 2.3 or more, so one mass stands for them only roughly.", "Holes, at a point near k = (0, 0, 0.38): the conductivity mass is 1.4, and α uses ⟨√m⟩² = 1.5. Summed over the polar modes, α is 4.44, and with a mean phonon of 28 meV the length √(ħ/2mω) is 9.4 Å. The polaron is bound by 134 meV, and its mass is 4.7. At 0.31 Å⁻¹ from this edge the band is still within 0.03 eV of it, where even the heaviest fitted mass would put it 0.17 eV away. So the band is flatter along that way than the model takes it to be, or has another valley there, and these carriers' values are rough.", "The remaining notes are on the crystal's structure and ground state.", "The crystal's relaxation moved far from the starting structure."]}, "run_times": {"this_property": ["r²SCAN DFPT Γ-point phonons, permittivity and Born charges with their ground state (11 atoms, 80 k-points, further k-points of its own for the field's response): 22 s on 16 vCPUs (AMD EPYC).", "r²SCAN single point with band energies, 2 runs (11 atoms, 36 k-points): 9 s (bands at 77 k-points) and 16 s (bands at 133 k-points) on 16 vCPUs (AMD EPYC).", "Together these used 13 vCPU-minutes."]}}